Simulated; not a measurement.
{"formula": "MgHfCo4", "space_group": "F-43m", "property": "plasma frequency and Fermi velocity", "method": {"name": "r²SCAN", "program": "The DFT code and BoltzTraP2 26.3.1", "known_error": "In our tests on 28 metals, its plasma frequencies missed the measured ones by 13% in the median and were mostly too high, most of all in the magnets Fe and FeSn, at 1.7 and 2.6 times the measured."}, "notes": ["BoltzTraP2 interpolated the bands from 220 irreducible k-points. The sums over the Fermi surface are at 300 K, without spin–orbit coupling. The plasma frequency is Drude's, unscreened. All electrons are taken to have one mean free path λ, which isn't calculated. Correlations that make electrons heavier are left out.", "These are the figures of the magnetic order that is given, and can change much with that order.", "The remaining notes are on the crystal's structure and ground state.", "r²SCAN puts the magnetic metals Cr, Fe and Co too low in energy beside many of their compounds, so one that has been made can seem unstable, most of all where that element is among its competing phases.", "r²SCAN can give a metal moments that are too large, or that the real one lacks, and can choose the wrong order."], "structure": {"cell": {"a": 6.836}, "sites": [["Mg", "4a", 0, 0, 0], ["Hf", "4c", 0.25, 0.25, 0.25], ["Co", "16e", 0.6245, 0.6245, 0.6245]], "relaxed_in": "r²SCAN", "starting_structure": "a calculated one from the Open Quantum Materials Database"}, "values": {"plasma_frequency_eV": 4.01, "rms_fermi_velocity_1e5_m_per_s": 2.58, "resistivity_times_mean_free_path_1e-16_ohm_m2": 9.3, "spin_polarisation_of_current_percent": 27}, "ground_state": {"method": "r²SCAN", "program": "dft", "energy_above_hull_meV_per_atom": 10, "magnetic_order": "ferromagnetic"}, "notes_on_the_results": {"notes": ["The mean plasma frequency is 3.19 eV for the majority spin and 2.42 eV for the minority spin, which add in squares. In these sums the two spins have 0.23 and 1.00 states per eV and atom, with root-mean-square velocities of 4.79 and 1.73 × 10⁵ m/s. With one relaxation time, the current's spin polarisation is 27%, in favour of the majority spin."]}, "run_times": {"this_property": ["r²SCAN single point with band energies, 2 runs (6 atoms, 10×10×10 k-mesh, spin-polarised): 21 s (bands at 45 k-points) and 27 s (bands at 104 k-points) on 4 vCPUs (AMD EPYC).", "r²SCAN single point with band energies, 3 runs (6 atoms, 10×10×10 k-mesh, spin-polarised): from 15 s (bands at 220 k-points) to 23 s (bands at 320 k-points) on 16 vCPUs (AMD EPYC), summing to 58 s.", "BoltzTraP2, band interpolation and Boltzmann transport, 3 runs (6 atoms, 11 bands): from 7 s (220 irreducible k-points) to 11 s (104 irreducible k-points) on 4 vCPUs (AMD EPYC), summing to 28 s.", "Together these used 21 vCPU-minutes."]}}